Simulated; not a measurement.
{"formula": "Rh2VGe", "space_group": "Cmcm", "property": "Bader charges", "method": {"name": "r²SCAN, with Bader's analysis of the density", "program": "our DFT code", "known_error": "In our tests on over 100 crystals, our DFT code's and VASP's mean charges of an element differed by 0.01 e in the median, and by about 0.3 e at most, in perchlorates, where our DFT code's match a calculation with all the electrons."}, "notes": ["A Bader charge is not an oxidation state: in a salt it's usually smaller, and in an alloy it also counts how the atoms share the space.", "Our own script averages the atoms' charges, and gives any maximum of the density on a bond between two like atoms of a non-metal or metalloid to those atoms.", "Electrons between the atoms, as in an electride, count as an atom's unless the density has a maximum there.", "The remaining notes are on the crystal's structure and ground state.", "r²SCAN can give a metal moments that are too large, or that the real one lacks, and can choose the wrong order."], "structure": {"cell": {"a": 2.87, "b": 10.916, "c": 7.164}, "sites": [["Rh", "8f", 0, 0.1236, 0.0475], ["V", "4c", 0, 0.473, 0.25], ["Ge", "4c", 0, 0.7584, 0.25]], "relaxed_in": "r²SCAN", "starting_structure": "a calculated one from the Alexandria database"}, "values": {"mean_charges_e": {"Rh": -0.69, "V": 1.2, "Ge": 0.18}, "mean_basin_volumes_Å3": {"Rh": 16.6, "V": 9.9, "Ge": 13.1}}, "ground_state": {"method": "r²SCAN", "program": "our DFT code", "energy_above_hull_meV_per_atom": 31, "magnetic_order": "antiferromagnetic"}, "notes_on_the_results": {"notes": ["The remaining notes are on the crystal's structure and ground state.", "The crystal lies 31 meV per atom above another structure of this formula, one built by analogy in space group I4/mmm."]}, "run_times": {"this_property": ["Our DFT code, r²SCAN single point with Bader charges (16 atoms, 450 k-points, spin-polarised): 94 s on 16 vCPUs (Intel Xeon)."]}}